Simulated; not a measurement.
{"material": "amorphous Sc₅₀Ta₅₀ oxide", "nominal_atomic_percent": {"O": 66.67, "Sc": 16.67, "Ta": 16.67}, "how_its_cells_were_made": "The learned potential PET-MAD-S 1.6 cooled 6 melts of about 102 atoms (starting temperature 4100 to 4400 K) at 91 to 96 K/ps, with its pressure corrected to DFT's, to 45% of their starting temperature, and then to 300 K in a few ps. VASP, in r²SCAN+rVV10 without spin, then relaxed each glass's atoms and volume at 0 K. Springs kept the hot anions from pairing. So fast a quench leaves more disorder than a real glass has, and the composition may really crystallise or unmix.", "cell": "Number 3 of 6. One cell's values scatter about the glass's.", "atoms_in_the_cell": {"O": 68, "Sc": 17, "Ta": 17}, "structure": {"method": "A learned potential's quench, last relaxed in r²SCAN+rVV10 by our DFT code.", "cubic_cell_side_angstrom": 10.694, "positions_angstrom": {"O": [[2.06, 10.37, 0.69], [10.25, 6.1, 3.98], [6.66, 4.48, 1.43], [2.29, 6.51, 10.19], [1.67, 2.53, 6.85], [6.08, 9.59, 6.4], [4.93, 10.24, 4.07], [6.52, 4.54, 7.69], [8.08, 2.11, 1.45], [7.45, 6.55, 5.82], [2.74, 6.36, 4.44], [7.87, 3.09, 6.07], [8.67, 1.45, 9.8], [5.0, 4.83, 5.02], [7.82, 9.55, 8.46], [9.0, 7.58, 7.57], [1.17, 8.09, 4.99], [3.86, 8.34, 5.84], [2.33, 10.55, 5.65], [0.43, 2.39, 1.95], [1.49, 5.51, 2.33], [6.43, 1.82, 7.6], [4.32, 10.68, 7.78], [4.25, 5.67, 1.86], [2.88, 8.04, 2.2], [2.56, 1.02, 3.18], [5.92, 7.29, 7.67], [3.92, 8.82, 9.81], [5.37, 8.59, 1.27], [2.11, 3.47, 4.17], [7.71, 9.99, 2.58], [9.93, 6.69, 10.31], [8.29, 7.15, 2.24], [5.83, 2.86, 10.2], [6.26, 2.55, 3.91], [3.61, 6.01, 7.08], [6.19, 7.74, 3.98], [0.35, 4.29, 0.17], [9.14, 4.87, 7.75], [10.5, 3.74, 5.39], [7.7, 4.99, 3.89], [0.24, 7.55, 1.69], [9.79, 2.33, 7.5], [10.63, 9.34, 9.4], [5.9, 0.08, 9.92], [1.5, 4.16, 8.57], [4.23, 3.17, 2.24], [9.99, 0.19, 1.25], [9.09, 8.55, 4.65], [0.47, 2.02, 9.94], [0.32, 1.19, 4.72], [7.98, 0.47, 5.2], [7.57, 6.76, 9.62], [9.1, 2.6, 3.77], [3.18, 3.67, 10.41], [4.13, 1.67, 5.39], [8.35, 9.11, 0.27], [1.53, 0.52, 8.33], [1.85, 8.33, 7.66], [9.86, 10.53, 6.72], [3.45, 1.16, 9.93], [8.6, 3.99, 10.12], [0.82, 5.87, 6.69], [3.92, 2.95, 8.09], [4.86, 5.68, 10.1], [0.57, 9.64, 3.13], [9.29, 4.33, 1.87], [5.51, 0.43, 1.78]], "Sc": [[8.13, 9.42, 6.34], [3.59, 4.76, 3.55], [8.17, 5.65, 0.6], [4.03, 7.21, 0.57], [0.11, 4.03, 3.37], [7.98, 3.1, 8.32], [5.31, 6.75, 5.68], [4.21, 10.33, 0.46], [10.15, 0.57, 8.64], [4.64, 1.48, 3.24], [5.75, 9.2, 8.45], [9.44, 9.03, 2.06], [2.03, 9.5, 9.22], [3.4, 5.07, 8.84], [7.57, 0.35, 0.58], [5.88, 3.23, 5.95], [0.37, 9.87, 5.24]], "Ta": [[8.52, 6.74, 4.09], [9.06, 8.27, 9.39], [0.8, 6.0, 0.51], [2.14, 2.27, 8.92], [4.27, 10.19, 5.92], [0.12, 4.2, 7.15], [7.51, 6.18, 7.74], [2.13, 1.84, 5.14], [2.23, 7.1, 6.35], [7.58, 3.42, 2.88], [4.78, 4.16, 0.69], [5.15, 1.66, 8.93], [9.71, 2.77, 0.44], [6.06, 9.23, 2.88], [1.5, 7.39, 3.2], [9.16, 1.81, 5.55], [1.04, 0.5, 2.02]]}}, "density": {"method": "The volume that VASP's r²SCAN+rVV10 gave after the learned potential's quench.", "known_error": "It was 4% from the measured density (root mean square) in 45 oxide glasses and dense films.", "g_per_cm3": 6.69}, "thermal_conductivity": {"method": "Calculated by the harmonic theory of Allen and Feldman, in r²SCAN+rVV10 without spin, by our plane-wave PAW DFT code. That relaxed the cell's atoms again at its volume, to 0.003 eV/Å, and found its force constants by perturbation theory, at 500 eV and Γ. They were interpolated to 4×4×4 wavevectors, with the long-ranged forces of the Born charges. A mode's diffusivity sums its couplings to the others by the heat flux, and we gave that sum's delta function a Gaussian's standard deviation of 1.1 meV, which is four spacings of the lower half of the modes. The modes have Bose–Einstein statistics, and the structure is frozen at every temperature. Anharmonicity, the long free paths of sound waves, any electrons' heat and a film's interfaces are left out.", "known_error": "It usually reads low, and it failed its check on films. For about 55 bulk oxide glasses at room temperature, it gave a median 0.8 of the measured value, and 0.65 to 1.1 for eight in ten. About a quarter of those were measured as diffusivities, which we multiplied by our own heat capacities. For 19 oxide and nitride films the median was 0.8 too, but that range was 0.5 to 1.6, and it predicted the changes between one laboratory's films no better than assuming none. In–Zn and In–Ga–Zn oxides read 0.45 to 0.75, and no oxide of Hf or Zr could be checked. Other temperatures are nearly unchecked, and the cold values can be much lower still, as Si₃N₄'s was at 100 K.", "at_300_k_w_per_m_k": 0.885, "along_x_y_and_z_at_300_k_w_per_m_k": [0.856, 0.879, 0.919], "by_temperature_w_per_m_k": {"100 K": 0.39, "150 K": 0.578, "200 K": 0.716, "250 K": 0.815, "300 K": 0.885, "400 K": 0.973, "500 K": 1.02, "600 K": 1.05}}, "dielectric_response": {"method": "Perturbation theory in r²SCAN+rVV10 by our DFT code, on a shifted 2×2×2 mesh, with the ions' part from the harmonic modes at Γ. One soft mode can dominate that part in a cell.", "known_error": "These weren't themselves checked against measurements. In 356 oxide cells both constants were a median 2% above those of a method in VASP, whose static constant erred by about 25% against measured oxides. That one was 1.6 to 1.8 times too high for five of nine films with much La or Zr, and only 0.4 to 0.6 of the four highest measured constants, those of Nb₂O₅, SrTa₂O₆, LaLuO₃ and a bismuth borate.", "electronic_dielectric_constant": 4.61, "static_dielectric_constant": 22.1, "mean_born_charges_e": {"O": -2.52, "Sc": 4.04, "Ta": 6.05}}, "run_times": ["r²SCAN+rVV10 relaxation, perturbation theory with a field and Allen–Feldman sums in our DFT code (102 atoms): 698 s on 16 vCPUs (AMD EPYC)."]}